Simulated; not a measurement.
{"formula": "PrCrO4", "space_group": "I4_1/amd", "property": "infrared spectrum", "method": {"name": "r²SCAN+U (U = 1 eV on Cr), from the harmonic vibrations at Γ and the Born charges, with those charges from Berry phases, and with the electronic permittivity in HSE06", "program": "our DFT code", "known_error": "In our tests of r²SCAN on 200 measured infrared and Raman lines of 41 crystals, half of the frequencies were within 1.6% and nine in ten within 7%, soft ones worst, but no intensity was compared with a measurement; none of those tests used our PAW files with 4f in the core or was on a magnet."}, "notes": ["In our tests HSE06's electronic permittivity was 5% below the measured one in MnO, and 7 to 25% below PBEsol+U's in four oxides.", "By symmetry, the optical modes are 2A1g + 4B1g + B2g + 5Eg, seen in Raman spectra alone; 3A2u + 4Eu, seen in infrared spectra alone; and A1u + A2g + B1u + 2B2u, seen in neither.", "Only a few kinds of bond are examined in naming a mode's motion, so it may also stretch others.", "The lines are at their harmonic, transverse frequencies, and a negative one is imaginary. Stability away from Γ wasn't calculated. Intensities are areas, averaged over directions and for a mole of the formula as it's written. A relative one has the largest as 100, and is null where symmetry forbids the line. Brackets give the direction of the field that is absorbed. Only the main shares of the kinetic energy are given.", "The remaining notes are on the crystal's structure and ground state.", "Pr is calculated as trivalent, with its 4f electrons held in the core, so their moment and levels are left out. Its PAW file is pslibrary's, regenerated with an added f projector that was set by agreement with VASP.", "Pr's filled 4f level can really lie above the anions' bands, and narrow the gap greatly.", "r²SCAN+U can choose the wrong magnetic order, or give one to a crystal that really has none."], "values": {"infrared_active_lines": 7, "strongest_line_cm-1": null, "as_calculated_for_the_unstable_structure": {"strongest_line_cm-1": 726, "its_intensity_km_per_mol": 3054, "total_intensity_km_per_mol": 5815, "highest_polar_longitudinal_frequency_cm-1": 963, "lines": [{"frequency_cm-1": -90, "symmetry": "B2g", "relative_intensity": null, "raman_active": true, "kinetic_energy": "O 100%", "motion": "bends CrO₄ groups"}, {"frequency_cm-1": 81, "symmetry": "B1u", "relative_intensity": null, "raman_active": false, "kinetic_energy": "O 100%", "motion": "turns CrO₄ groups"}, {"frequency_cm-1": 108, "symmetry": "Eg", "relative_intensity": null, "raman_active": true, "kinetic_energy": "Pr 57%, Cr 25%, O 18%"}, {"frequency_cm-1": 122, "symmetry": "A1u", "relative_intensity": null, "raman_active": false, "kinetic_energy": "O 100%", "motion": "bends CrO₄ groups"}, {"frequency_cm-1": 128, "symmetry": "B1g", "relative_intensity": null, "raman_active": true, "kinetic_energy": "Pr 82%"}, {"frequency_cm-1": 151, "symmetry": "Eg", "relative_intensity": null, "raman_active": true, "kinetic_energy": "O 59%, Pr 33%"}, {"frequency_cm-1": 155, "symmetry": "A2g", "relative_intensity": null, "raman_active": false, "kinetic_energy": "O 100%", "motion": "turns CrO₄ groups"}, {"frequency_cm-1": 161, "symmetry": "Eu (⊥ c)", "relative_intensity": 14, "raman_active": false, "kinetic_energy": "O 42%, Pr 37%, Cr 21%"}, {"frequency_cm-1": 242, "symmetry": "A2u (∥ c)", "relative_intensity": 19, "raman_active": false, "kinetic_energy": "Pr 44%, O 40%, Cr 16%", "motion": "stretches Pr–O"}, {"frequency_cm-1": 242, "symmetry": "Eg", "relative_intensity": null, "raman_active": true, "kinetic_energy": "O 62%, Cr 29%", "motion": "stretches Pr–O"}, {"frequency_cm-1": 249, "symmetry": "B1g", "relative_intensity": null, "raman_active": true, "kinetic_energy": "O 46%, Cr 36%, Pr 18%", "motion": "shifts CrO₄ groups"}, {"frequency_cm-1": 276, "symmetry": "Eu (⊥ c)", "relative_intensity": 0, "raman_active": false, "kinetic_energy": "O 70%, Cr 25%"}, {"frequency_cm-1": 286, "symmetry": "Eu (⊥ c)", "relative_intensity": 8, "raman_active": false, "kinetic_energy": "O 90%", "motion": "bends CrO₄ groups"}, {"frequency_cm-1": 367, "symmetry": "Eg", "relative_intensity": null, "raman_active": true, "kinetic_energy": "O 87%", "motion": "bends CrO₄ groups"}, {"frequency_cm-1": 404, "symmetry": "A1g", "relative_intensity": null, "raman_active": true, "kinetic_energy": "O 100%", "motion": "bends CrO₄ groups"}, {"frequency_cm-1": 468, "symmetry": "B2u", "relative_intensity": null, "raman_active": false, "kinetic_energy": "O 100%", "motion": "bends CrO₄ groups"}, {"frequency_cm-1": 468, "symmetry": "A2u (∥ c)", "relative_intensity": 1, "raman_active": false, "kinetic_energy": "O 74%, Cr 26%", "motion": "bends CrO₄ groups"}, {"frequency_cm-1": 491, "symmetry": "B1g", "relative_intensity": null, "raman_active": true, "kinetic_energy": "O 80%, Cr 20%", "motion": "bends CrO₄ groups"}, {"frequency_cm-1": 726, "symmetry": "Eu (⊥ c)", "relative_intensity": 100, "raman_active": false, "kinetic_energy": "O 73%, Cr 27%", "motion": "stretches Cr–O antisymmetrically"}, {"frequency_cm-1": 765, "symmetry": "Eg", "relative_intensity": null, "raman_active": true, "kinetic_energy": "O 74%, Cr 26%", "motion": "stretches Cr–O antisymmetrically"}, {"frequency_cm-1": 847, "symmetry": "A2u (∥ c)", "relative_intensity": 48, "raman_active": false, "kinetic_energy": "O 61%, Cr 38%", "motion": "stretches Cr–O antisymmetrically"}, {"frequency_cm-1": 855, "symmetry": "B1g", "relative_intensity": null, "raman_active": true, "kinetic_energy": "O 65%, Cr 35%", "motion": "stretches Cr–O antisymmetrically"}, {"frequency_cm-1": 866, "symmetry": "B2u", "relative_intensity": null, "raman_active": false, "kinetic_energy": "O 100%", "motion": "stretches Cr–O symmetrically"}, {"frequency_cm-1": 879, "symmetry": "A1g", "relative_intensity": null, "raman_active": true, "kinetic_energy": "O 100%", "motion": "stretches Cr–O symmetrically"}]}}, "structure": {"origin_choice": 2, "cell": {"a": 7.38, "c": 6.451}, "sites": [["Pr", "4a", 0, 0.75, 0.125], ["Cr", "4b", 0, 0.25, 0.375], ["O", "16h", 0, 0.074, 0.2056]], "relaxed_in": "r²SCAN+U (U = 1 eV on Cr)", "starting_structure": "a measured one from the Crystallography Open Database"}, "ground_state": {"method": "r²SCAN+U", "program": "our DFT code", "energy_above_hull_meV_per_atom": 1, "magnetic_order_without_4f_moments": "antiferromagnetic"}, "notes_on_the_results": {"notes": ["No line or strength counts as a value, since the structure is unstable.", "The Born charges, as means over directions and each element's atoms, are 4.60 for Pr, 3.87 for Cr and −2.12 for O. A line's dipole needn't follow from the mean Born charges, since their principal values run from −3.94 to −0.92 for O.", "An imaginary frequency means that in r²SCAN+U the crystal would distort along that vibration. Moving the atoms along the vibration at 90i cm⁻¹ would lower the space group to Fddd.", "The remaining notes are on the crystal's structure and ground state.", "In our tests on oxides of tetravalent or pentavalent Cr, so narrow a gap in r²SCAN with a U was typically a quarter of HSE06's. So it may be several times too narrow, though the only one that we could set against measurement was too wide."]}, "run_times": {"this_property": ["Our DFT code, r²SCAN+U finite-difference Γ-point phonons with their ground state (12 atoms, 6×6×6 k-mesh, spin-polarised): 6.3 min on 16 vCPUs (AMD EPYC).", "Our DFT code, r²SCAN+U single point with Berry-phase polarisation, 3 runs (12 atoms, 6×6×6 k-mesh, spin-polarised): 21 to 56 s each on 4 vCPUs, summing to 1.8 min.", "Our DFT code, r²SCAN+U single point with Berry-phase polarisation, 6 runs (12 atoms, 6×6×6 k-mesh, spin-polarised): 17 to 39 s each on 16 vCPUs (AMD EPYC), summing to 2.5 min.", "Our DFT code, HSE06 single point (12 atoms, 45 k-points, spin-polarised): 11 min on 16 vCPUs (AMD EPYC).", "Our DFT code, HSE06 DFPT permittivity and Born charges with their ground state (12 atoms, 45 k-points, spin-polarised): 14 min on 32 vCPUs (AMD EPYC).", "Together these used 13 vCPU-hours."]}}